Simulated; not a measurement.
{"material": "amorphous SiO₂/largely crystalline HfO₂ with an oxide layer of 75% W and 25% Ge", "family": "dipole layers between amorphous silica and largely crystalline hafnia", "design": {"dopant": "W", "codopant": "Ge", "share": 25}, "added_cations_1e14_per_cm2": {"Ge": 1.81, "W": 5.44}, "method": "Learned potentials made this structure. NEP89 quenched the two films, and PET-MAD relaxed them, and then, with every mass set to 25 u, melted the middle of the stack at 5000 K, held it at 3200 K for 4.5 ps, cooled it to 1400 K in 9 ps and then to 100 K, and relaxed it. r²SCAN at 500 eV (PAW, Γ point, dipole correction) then relaxed it for up to 12 steps, towards 0.12 eV/Å. Atoms tagged 0 stayed where the potentials put them, and those tagged 2 moved as one body. The undoped stacks' and crystalline oxides' values were calculated beforehand in the DFT code, with the same PAW files. A threshold shift is the vacuum step of a blank, which is the same stack with a layer of HfO₂, less this stack's.", "check_against_measurements": "This method missed its check: for six elements, differences between mean shifts were 0.32 V off, where 0.25 was allowed and predicting no change gives 0.44. That supports a large change's direction, and not its size. The other quantities are unchecked. No measured shift was compared for Ge. No measured shift was compared for W.", "limits": "There is no silicon channel, gate metal or fixed charge, and the layer was put at the interface by hand. The potentials have no explicit long-range electrostatics. PET-MAD's energies favour large dipoles more than r²SCAN's do, so it probably exaggerates differences between layers. The slab's free faces can set its gap. The melt's height is fixed by an assumed volume for each oxide, which the added thickness mostly repeats.", "note": "This is one small glass. Its step scatters from glass to glass by 0.6 to 1.2 V, depending on the layer, so only the mean of many is a prediction. A state's shares are as the DFT code divides it among the atoms, and another division would give other shares.", "zero_of_the_shifts": "The blank only adds HfO₂ to HfO₂, which should shift nothing, yet its vacuum step lies 0.26 ± 0.05 V from that of the stack with no layer, for an unknown cause. So the zero of these shifts is unsure by about that much, and those from the blank were mostly more negative than the measured ones.", "threshold_shift_of_all_cells_V": {"mean": -0.291, "standard_error": 0.09, "cells": 120, "mean_from_the_stack_with_no_layer": -0.028}, "r2SCAN": {"vacuum_step_hafnia_less_silica_eV": 0.789, "slab_gap_eV": 0.988, "highest_filled_state_shares": {"O": 0.95, "Si": 0.0, "Hf": 0.05, "Ge": 0.0, "W": 0.0}, "lowest_empty_state_shares": {"O": 0.37, "Si": 0.02, "Hf": 0.0, "Ge": 0.02, "W": 0.59}, "threshold_shift_V": -2.479, "largest_force_left_eV_per_angstrom": 1.106, "dopants": {"Ge": {"effective_coordination_number": 3.96, "oxygen_bond_angstrom": 1.739, "share_of_its_oxygens_on_Si": 0.38, "share_of_its_oxygens_on_Hf": 0.38}, "W": {"effective_coordination_number": 4.32, "oxygen_bond_angstrom": 1.832, "share_of_its_oxygens_on_Si": 0.22, "share_of_its_oxygens_on_Hf": 0.48}}, "Si_O_Si_bridges": 43, "oxygens_on_one_Si": 10, "O_O_bonds": 0}, "structure_from_the_learned_potentials": {"cell_angstrom": [10.5, 10.5, 30.0], "elements": "O O O O O O O O O Si O O Si Si O Si Si Si O O O O O O O Si O O O O O Si O O O O O O O O O O Si Si Si O Si O O O Si O O O Si Si O O Si Si Si O Si O Si Si O O Si O Si Si O Hf O O O O O O O Hf Hf O O O Hf Hf O Hf O O O Hf Hf O Hf O O O Hf O O O O O O Hf O O O O Hf O O Hf O Hf Hf O O O O Hf O Hf O O O O O Hf O Hf Hf O Hf Hf O Hf O Hf O O O O Ge W O W W O O O W O O O O O W O O O O O O O Ge O W O O O", "tags": "100100010010101110101101110110001101111000110010000000101110111110110000222121121221112121122211111112121211212221111122122112111222221221222122111111111111111111111111111111", "positions_angstrom": [[8.302, 3.847, 15.195], [7.977, 2.748, 6.802], [0.426, 9.484, 7.385], [0.225, 3.278, 12.269], [2.584, 2.646, 5.675], [4.185, 0.449, 6.136], [9.515, 9.741, 5.198], [1.987, 5.405, 9.999], [2.039, 4.202, 7.701], [7.746, 1.691, 7.998], [2.264, 7.688, 11.425], [6.371, 1.012, 7.541], [2.558, 0.938, 9.398], [0.568, 9.525, 5.758], [7.408, 3.884, 11.453], [5.245, 4.904, 9.57], [1.314, 6.515, 10.931], [9.56, 9.828, 8.172], [2.002, 10.022, 10.028], [1.297, 8.131, 5.261], [8.299, 6.445, 10.002], [1.841, 2.104, 10.293], [8.597, 4.931, 5.561], [9.286, 7.778, 11.96], [7.492, 2.211, 9.506], [9.874, 6.682, 13.026], [0.085, 3.268, 6.173], [7.233, 4.455, 19.045], [5.62, 5.805, 10.936], [8.351, 9.051, 7.417], [9.152, 0.88, 8.002], [5.559, 10.349, 6.794], [8.806, 5.351, 13.093], [0.255, 7.122, 9.875], [2.138, 6.81, 7.437], [8.353, 2.579, 17.843], [9.34, 9.192, 9.672], [6.232, 1.572, 11.782], [0.633, 5.97, 12.288], [9.245, 4.48, 8.145], [2.243, 1.184, 7.827], [7.773, 6.522, 7.512], [9.339, 7.712, 10.329], [2.882, 0.585, 13.692], [9.147, 3.828, 6.637], [1.614, 5.299, 5.378], [6.744, 0.028, 11.748], [8.038, 7.598, 5.175], [1.598, 0.23, 5.425], [6.657, 4.666, 8.772], [1.607, 3.85, 6.183], [4.051, 5.562, 8.695], [10.165, 6.702, 6.541], [6.602, 9.758, 5.654], [6.513, 2.716, 10.682], [1.216, 6.734, 6.102], [0.27, 0.761, 11.973], [2.874, 9.884, 12.581], [5.062, 9.876, 9.536], [2.69, 1.112, 6.258], [2.824, 9.155, 11.151], [4.35, 0.457, 14.409], [9.587, 0.397, 13.015], [4.273, 8.842, 10.486], [1.249, 2.064, 11.817], [8.066, 5.465, 8.692], [5.094, 3.403, 10.206], [6.534, 10.053, 10.202], [8.619, 6.443, 6.139], [5.19, 9.317, 8.026], [2.451, 5.576, 8.449], [8.099, 9.102, 5.805], [5.524, 3.975, 23.007], [4.054, 7.476, 24.395], [2.759, 2.228, 24.77], [5.814, 9.608, 12.682], [5.201, 9.225, 24.82], [6.77, 5.719, 21.144], [10.061, 9.803, 14.043], [8.054, 3.977, 22.817], [9.834, 0.559, 19.439], [6.641, 5.725, 23.298], [1.39, 2.228, 23.295], [0.445, 9.086, 16.772], [1.121, 7.314, 19.164], [6.949, 0.591, 19.032], [1.391, 9.227, 23.292], [2.529, 7.494, 20.706], [10.452, 2.225, 24.821], [6.162, 2.353, 19.133], [1.795, 10.16, 18.822], [2.76, 9.23, 24.767], [2.758, 5.731, 24.768], [4.054, 0.475, 24.397], [0.275, 5.393, 19.108], [4.669, 3.78, 19.655], [8.292, 4.136, 20.774], [6.399, 7.54, 19.226], [8.272, 8.648, 15.827], [9.295, 5.908, 20.448], [5.686, 9.734, 19.686], [2.804, 7.477, 22.81], [10.165, 1.073, 16.769], [5.199, 5.724, 24.82], [1.97, 4.488, 18.926], [8.009, 5.728, 24.774], [8.712, 8.157, 18.501], [7.09, 7.966, 17.237], [0.274, 3.978, 23.008], [6.771, 9.115, 21.215], [0.275, 7.478, 23.007], [10.453, 9.227, 24.82], [9.305, 7.477, 24.4], [9.563, 4.859, 17.563], [1.526, 5.644, 21.186], [5.553, 5.678, 19.42], [3.742, 0.971, 17.032], [1.652, 0.375, 16.876], [4.053, 3.974, 24.398], [8.055, 0.477, 22.816], [1.545, 9.251, 21.198], [8.011, 2.229, 24.775], [8.056, 7.476, 22.816], [2.872, 4.063, 20.587], [6.385, 1.074, 16.151], [6.642, 2.227, 23.3], [3.882, 8.979, 20.302], [6.964, 2.594, 20.957], [9.588, 8.751, 20.835], [2.804, 0.477, 22.811], [5.526, 0.477, 23.008], [9.307, 0.475, 24.399], [0.276, 0.477, 23.004], [1.39, 5.728, 23.294], [8.064, 7.602, 20.64], [5.201, 2.226, 24.825], [6.642, 9.226, 23.297], [2.73, 0.345, 20.527], [5.528, 7.476, 23.007], [9.304, 3.976, 24.402], [8.01, 9.229, 24.773], [10.482, 9.037, 19.156], [2.802, 3.977, 22.813], [10.452, 5.727, 24.822], [6.177, 3.512, 17.132], [7.307, 6.008, 16.76], [5.675, 8.26, 13.737], [10.056, 1.947, 18.39], [5.786, 8.746, 15.403], [3.729, 7.326, 15.944], [5.02, 0.072, 16.156], [9.946, 3.413, 19.784], [4.19, 0.776, 9.55], [4.565, 0.994, 19.899], [6.779, 5.432, 12.354], [5.577, 9.404, 17.628], [5.805, 4.696, 13.5], [2.529, 1.934, 12.814], [2.338, 6.357, 15.989], [8.278, 10.456, 12.185], [7.812, 4.256, 16.968], [6.874, 7.16, 13.045], [1.832, 0.539, 14.889], [0.433, 3.835, 14.89], [3.191, 8.994, 16.298], [10.211, 7.206, 14.486], [3.974, 6.078, 20.497], [4.233, 7.275, 14.069], [9.922, 8.726, 15.409], [9.206, 1.802, 13.804], [9.647, 3.585, 13.851], [2.046, 2.22, 21.037], [4.822, 6.691, 17.254], [1.341, 2.12, 18.139]]}, "structure_after_r2SCAN": {"cell_angstrom": [10.5, 10.5, 30.0], "elements": "O O O O O O O O O Si O O Si Si O Si Si Si O O O O O O O Si O O O O O Si O O O O O O O O O O Si Si Si O Si O O O Si O O O Si Si O O Si Si Si O Si O Si Si O O Si O Si Si O Hf O O O O O O O Hf Hf O O O Hf Hf O Hf O O O Hf Hf O Hf O O O Hf O O O O O O Hf O O O O Hf O O Hf O Hf Hf O O O O Hf O Hf O O O O O Hf O Hf Hf O Hf Hf O Hf O Hf O O O O Ge W O W W O O O W O O O O O W O O O O O O O Ge O W O O O", "tags": "100100010010101110101101110110001101111000110010000000101110111110110000222121121221112121122211111112121211212221111122122112111222221221222122111111111111111111111111111111", "positions_angstrom": [[8.211, 4.124, 15.028], [7.977, 2.748, 6.802], [0.426, 9.484, 7.385], [0.105, 3.362, 12.195], [2.584, 2.646, 5.675], [4.185, 0.449, 6.136], [9.515, 9.741, 5.198], [1.979, 5.426, 9.99], [2.039, 4.202, 7.701], [7.746, 1.691, 7.998], [2.174, 7.741, 11.397], [6.371, 1.012, 7.541], [2.515, 0.981, 9.4], [0.568, 9.525, 5.758], [7.345, 3.854, 11.468], [5.243, 4.905, 9.565], [1.274, 6.539, 10.895], [9.56, 9.828, 8.172], [1.93, 10.074, 10.004], [1.297, 8.131, 5.261], [8.283, 6.451, 9.982], [1.752, 2.178, 10.204], [8.597, 4.931, 5.561], [9.252, 7.811, 11.91], [7.471, 2.198, 9.507], [9.814, 6.685, 12.946], [0.085, 3.268, 6.173], [7.075, 4.711, 18.891], [5.6, 5.816, 10.916], [8.351, 9.051, 7.417], [9.152, 0.88, 8.002], [5.559, 10.349, 6.794], [8.752, 5.381, 12.931], [0.219, 7.115, 9.813], [2.138, 6.81, 7.437], [8.759, 3.06, 17.384], [9.33, 9.208, 9.662], [6.137, 1.546, 11.748], [0.594, 5.983, 12.237], [9.245, 4.48, 8.145], [2.243, 1.184, 7.827], [7.773, 6.522, 7.512], [9.315, 7.719, 10.293], [2.785, 0.722, 13.588], [9.147, 3.828, 6.637], [1.614, 5.299, 5.378], [6.679, 0.015, 11.734], [8.038, 7.598, 5.175], [1.598, 0.23, 5.425], [6.657, 4.666, 8.772], [1.607, 3.85, 6.183], [4.051, 5.562, 8.695], [10.165, 6.702, 6.541], [6.602, 9.758, 5.654], [6.469, 2.699, 10.678], [1.216, 6.734, 6.102], [0.177, 0.863, 11.863], [2.743, 9.953, 12.55], [5.008, 9.884, 9.533], [2.69, 1.112, 6.258], [2.735, 9.204, 11.137], [4.257, 0.572, 14.26], [9.545, 0.442, 12.939], [4.178, 8.867, 10.463], [1.139, 2.175, 11.728], [8.066, 5.465, 8.692], [5.069, 3.396, 10.165], [6.483, 10.04, 10.185], [8.619, 6.443, 6.139], [5.19, 9.317, 8.026], [2.451, 5.576, 8.449], [8.099, 9.102, 5.805], [5.306, 4.383, 22.862], [3.837, 7.883, 24.25], [2.541, 2.636, 24.625], [5.749, 9.565, 12.627], [4.983, 9.633, 24.675], [6.582, 6.076, 20.992], [10.115, 9.799, 13.856], [7.836, 4.384, 22.672], [10.021, 1.151, 19.791], [6.423, 6.133, 23.153], [1.172, 2.636, 23.15], [0.622, 9.091, 16.477], [0.913, 7.824, 19.1], [6.806, 1.051, 18.842], [1.173, 9.635, 23.148], [2.378, 7.928, 20.575], [10.234, 2.633, 24.676], [5.868, 2.719, 19.083], [1.759, 10.513, 18.715], [2.542, 9.638, 24.622], [2.54, 6.139, 24.624], [3.836, 0.883, 24.252], [0.073, 5.934, 19.019], [4.41, 4.189, 19.436], [8.107, 4.507, 20.651], [6.319, 7.84, 19.054], [8.327, 8.76, 15.687], [9.103, 6.286, 20.394], [5.555, 10.131, 19.51], [2.586, 7.885, 22.665], [10.048, 0.781, 17.191], [4.981, 6.132, 24.675], [1.701, 4.909, 18.771], [7.791, 6.136, 24.629], [8.618, 8.623, 18.45], [7.097, 8.239, 17.114], [0.056, 4.386, 22.863], [6.584, 9.506, 21.044], [0.057, 7.885, 22.862], [10.235, 9.635, 24.675], [9.087, 7.884, 24.255], [9.269, 5.556, 17.522], [1.328, 6.079, 21.03], [5.37, 6.041, 19.288], [3.764, 1.226, 16.874], [1.594, 0.431, 16.758], [3.835, 4.382, 24.253], [7.837, 0.885, 22.671], [1.352, 9.673, 21.049], [7.793, 2.637, 24.63], [7.838, 7.884, 22.671], [2.646, 4.51, 20.417], [6.377, 1.237, 15.793], [6.424, 2.635, 23.155], [3.764, 9.385, 20.207], [6.727, 2.998, 20.867], [9.388, 9.176, 20.828], [2.586, 0.885, 22.666], [5.308, 0.885, 22.863], [9.089, 0.883, 24.254], [0.058, 0.885, 22.859], [1.172, 6.136, 23.149], [7.893, 7.987, 20.537], [4.983, 2.634, 24.68], [6.424, 9.634, 23.152], [2.589, 0.744, 20.451], [5.31, 7.884, 22.862], [9.086, 4.384, 24.257], [7.792, 9.637, 24.628], [10.284, 9.594, 19.201], [2.584, 4.385, 22.668], [10.234, 6.135, 24.678], [6.212, 3.594, 17.037], [6.978, 6.258, 16.58], [5.621, 8.264, 13.74], [10.172, 2.293, 18.406], [5.766, 8.866, 15.35], [3.55, 7.532, 15.926], [4.993, 0.287, 15.991], [9.768, 3.822, 19.614], [4.147, 0.792, 9.546], [4.423, 1.368, 19.803], [6.715, 5.413, 12.365], [5.59, 9.687, 17.493], [5.68, 4.666, 13.451], [2.465, 2.033, 12.657], [2.065, 6.73, 15.908], [8.214, 10.48, 12.152], [7.722, 4.566, 16.88], [6.797, 7.135, 13.066], [1.725, 0.779, 14.773], [0.356, 3.775, 14.856], [3.191, 9.266, 16.223], [10.135, 7.173, 14.415], [3.792, 6.478, 20.339], [4.143, 7.352, 14.082], [9.982, 8.747, 15.254], [9.134, 1.81, 13.79], [9.544, 3.605, 13.827], [1.892, 2.636, 20.813], [4.469, 6.853, 17.318], [1.323, 2.498, 17.782]]}, "run_times": ["melt and quench of 2 cells with the learned potential PET-MAD, 64 runs (174 atoms): 2,269 to 6,109 s each on 4 vCPUs (AMD EPYC, Intel Xeon).", "r²SCAN relaxation, 127 runs (174 atoms): 127 to 1,361 s each on 16 vCPUs (AMD EPYC, Intel Xeon).", "HSE06 single point, 4 runs (174 atoms): 421 to 807 s each on 16 vCPUs (AMD EPYC, Intel Xeon)."]}